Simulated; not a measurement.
{"formula": "Ca2TiSnSi2O10", "space_group": "P-1", "property": "point defect", "of": {"defect": "Si vacancy"}, "method": {"name": "HSE06 supercell at one k-point, with the atoms held where r²SCAN left them after a search in PBEsol, and corrected for its size", "program": "VASP 6.6.1, with our DFT code for the band gap and the permittivities, and pydefect 0.10.1 for the correction"}, "notes": ["Charges from +4 to −4 were calculated, in a supercell of 80 atoms whose images lie 10.1 Å apart. There, at one mean-value k-point, away from Γ, VASP relaxed 78 defect structures with PBEsol, and then, with r²SCAN, the best at each charge that the defect held. A relaxation stops, often at its first step in the second functional, once it is predicted to gain under 4 meV more in the first or 8 meV in the second, and that gain is counted. One that runs out of steps may have up to 50 meV left. The size correction (after Kumagai and Oba) uses a static permittivity of 11 to 21 by axis.", "Only the nearest neighbours are listed, so longer bonds may be left out.", "In such a compound of Ti, HSE06's gap may be too wide as well as too narrow, and the levels' depths err with it.", "The remaining notes are on the crystal's structure and ground state.", "In a wide-gap oxide of Ti, V, Nb, Ta, Mo or W, the gap in r²SCAN is typically 0 to 15% below the measured edge of absorption, by our tests."], "caution": "Some of these results are doubtful; see the notes after them.", "structure": {"cell": {"a": 5.462, "b": 5.534, "c": 7.132, "alpha": 104.47, "beta": 103.35, "gamma": 106.02}, "sites": [["Ca", "2i", 0.3334, 0.6666, 0.2245], ["Ti", "1a", 0, 0, 0], ["Sn", "1b", 0, 0, 0.5], ["Si", "2i", 0.3211, 0.6837, 0.7513], ["O", "2i", 0.0799, 0.9243, 0.2405], ["O", "2i", 0.1001, 0.6843, 0.8735], ["O", "2i", 0.2682, 0.3871, 0.5994], ["O", "2i", 0.3222, 0.8879, 0.6206], ["O", "2i", 0.386, 0.2418, 0.0783]], "relaxed_in": "r²SCAN", "starting_structure": "a calculated one from the Materials Project"}, "values": {"host_band_gap_eV": 5.05, "stable_charges": [3, 2, 0, -1, -4], "further_charges_may_be_stable": true, "transition_levels": [{"charges": "+3/+2", "above_valence_band_eV": 1.25, "below_conduction_band_eV": 3.8}, {"charges": "+2/0", "above_valence_band_eV": 2.0, "below_conduction_band_eV": 3.05}, {"charges": "0/-1", "above_valence_band_eV": 2.16, "below_conduction_band_eV": 2.89}, {"charges": "-1/-4", "above_valence_band_eV": 2.78, "below_conduction_band_eV": 2.27}]}, "ground_state": {"method": "r²SCAN", "program": "our DFT code", "energy_above_hull_meV_per_atom": 1, "magnetic_order": "none"}, "notes_on_the_results": {"notes": ["VASP then ran HSE06 on nine of the defect's structures and on the perfect cell, with the atoms held. Those are the states that were stable in r²SCAN or might become so, and the hybrid hasn't tested any other charge. The valence-band top is the perfect cell's highest level, moved by r²SCAN's step from its k-point to the true top, and the gap of 5.0 eV is HSE06's by our DFT code. These values leave out spin–orbit coupling, which hardly changes the ground state's gap.", "As the Fermi level rises through the gap, the defect's charge goes from +3 to +2, then 0, then −1, then −4. (+3/+2) lies 1.25 eV above the valence-band top and 3.80 eV below the conduction-band bottom. (+2/0) lies 2.00 eV above the valence-band top and 3.05 eV below the conduction-band bottom. It takes more than one electron at once, but there the charge +1 lies 0.05 eV higher, so near that a negative U isn't shown. (0/−1) lies 2.16 eV above the valence-band top and 2.89 eV below the conduction-band bottom. (−1/−4) lies 2.78 eV above the valence-band top and 2.27 eV below the conduction-band bottom. It takes more than one electron at once, but there the charge −2 lies 0.07 eV higher and −3 lies 0.01 eV higher, so near that a negative U isn't shown.", "Counting from the valence-band top, the study from r²SCAN's energies, in the same gap, has (+3/+2) at 1.25 eV; (+2/+1) at 1.77 eV; (+1/0) at 2.07 eV; (0/−1) at 2.08 eV; (−1/−3) at 2.61 eV; (−3/−4) at 2.85 eV.", "At a charge of −4, one Ca atom nearby moves 1.0 Å towards the site, and then has 5 O at 2.18 to 2.44 Å, while one other Ca atom moves 0.6 Å towards the site. At a charge of −1, with one unpaired electron and 96% of the atoms' spin on two O, one O atom nearby moves 1.5 Å, and then has 1 O at 1.34 Å. At a charge of 0, one O atom nearby moves 1.9 Å, into the empty site, and then has 2 O at 1.46 Å. At a charge of +2, one O atom nearby moves 1.3 Å towards the site, and then has 2 O at 1.44 Å, while one other O atom moves 1.3 Å towards the site, and 4 atoms have between them formed 3 O–O bonds of 1.44 Å. At a charge of +3, with one unpaired electron and 95% of the atoms' spin on three O, one O atom nearby moves 1.7 Å, into the empty site, and then has 2 O at 1.36 Å, while one other O atom moves 1.1 Å away from the site, and 5 atoms have between them formed 3 O–O bonds of 1.35 to 1.48 Å.", "At a charge of +1, HSE06 leaves a force of 1.7 eV/Å, net of any in the perfect cell, on an atom of a localised state that misses being stable by 0.05 eV, so that state might gain up to some tenths of an eV by relaxing.", "At a charge of 0 at least one starting structure didn't settle, or rearranged the whole cell, and is left out. At a charge of −2 or above, the vacancy's holes can bond the anions around it in many ways. So further starting structures brought those anions together, or moved one towards the empty site. The most promising new structures, if any, were also relaxed in r²SCAN, and count where it finds them clearly lower. A still lower one isn't ruled out."], "on_the_method": {"known_error": "This sort of defect wasn't checked systematically, but donors' levels deeper than 0.1 eV were 0.3 eV from measured ones on average, and anion vacancies' 0.5 eV."}}, "run_times": {"this_property": ["Our DFT code, r²SCAN single point (16 atoms, 60 k-points): 14 s on 4 vCPUs (Intel Xeon).", "Our DFT code, HSE06 single point with band energies (16 atoms, 36 k-points, bands at 6 k-points): 74 s on 16 vCPUs (AMD EPYC).", "Our DFT code, r²SCAN single point with band energies (16 atoms, 120 k-points, bands at 4 k-points): 10 s on 16 vCPUs (AMD EPYC).", "Our DFT code, r²SCAN DFPT Γ-point phonons, permittivity and Born charges with their ground state (16 atoms, 60 k-points, further k-points of its own for the field's response): 32 s on 16 vCPUs (AMD EPYC).", "pydefect, finite-size charge corrections, 80 runs: 2 to 4 s each on 4 vCPUs, summing to 3.1 min.", "Its runs, timed or not, include those on the perfect crystal, and the semilocal search for the defect's structures."]}}